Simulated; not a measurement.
{"formula": "YNbRu2", "space_group": "Fm-3m", "property": "Bader charges", "method": {"name": "r²SCAN, with Bader's analysis of the density", "program": "our DFT code", "known_error": "In our tests on over 100 crystals, our DFT code's and VASP's mean charges of an element differed by 0.01 e in the median, and by about 0.3 e at most, in perchlorates, where our DFT code's match a calculation with all the electrons."}, "notes": ["A Bader charge is not an oxidation state: in a salt it's usually smaller, and in an alloy it also counts how the atoms share the space.", "Our own script averages the atoms' charges, and gives any maximum of the density on a bond between two like atoms of a non-metal or metalloid to those atoms.", "Electrons between the atoms, as in an electride, count as an atom's unless the density has a maximum there."], "values": {"mean_charges_e": {"Y": 1.54, "Nb": 1.04, "Ru": -1.29}, "mean_basin_volumes_Å3": {"Y": 12.7, "Nb": 15.0, "Ru": 20.8}}, "structure": {"cell": {"a": 6.522}, "sites": [["Y", "4a", 0, 0, 0], ["Nb", "4b", 0.5, 0.5, 0.5], ["Ru", "8c", 0.25, 0.25, 0.25]], "relaxed_in": "r²SCAN", "starting_structure": "a calculated one from the Open Quantum Materials Database"}, "ground_state": {"method": "r²SCAN", "program": "our DFT code", "energy_above_hull_meV_per_atom": 68, "magnetic_order": "none"}, "notes_on_the_results": {"notes": ["The remaining notes are on the crystal's structure and ground state.", "The crystal lies 68 meV per atom above another structure of this formula, one from OQMD in space group P4/mmm."]}, "run_times": {"this_property": ["Our DFT code, r²SCAN single point with Bader charges (4 atoms, 15×15×15 k-mesh): 13 s on 4 vCPUs (Intel Xeon)."]}}